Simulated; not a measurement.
{"formula": "Ba4Ga4SnSe12", "space_group": "P-42_1c", "property": "the band gap in LAK, TASK, mTASK or HLE17, semilocal stand-ins for a hybrid", "method": {"name": "a meta-GGA made for gaps, starting from the crystal as relaxed in r²SCAN+rVV10", "program": "VASP 6.6.1", "settings": {"functional": "LAK"}, "run_in": "LAK", "in_general": "Each meta-GGA is self-consistent on the ground state's structure and magnetic order, without spin–orbit coupling. Against measured gaps, our mean signed errors for s–p semiconductors and for insulators over 4.5 eV were: TASK +0.1 and −0.5 eV, mTASK +0.4 and +0.5, LAK −0.2 and −2.4, HLE17 −0.3 and −1.7, and r²SCAN −0.6 and −2.5. All were low for oxides with empty d shells, and TASK averaged −0.7 in oxides and fluorides. VASP gives the levels, and our own scripts find the band edges. Any check in GPAW calls Libxc through a wrapper of our own for LAK and HLE17, and makes some of its PAW files afresh."}, "structure": {"cell": {"a": 13.663, "c": 6.487}, "sites": [["Ba", "8e", 0.0207, 0.3062, 0.4534], ["Ga", "8e", 0.1431, 0.7556, 0.9477], ["Sn", "2a", 0, 0, 0], ["Se", "8e", 0.0138, 0.6417, 0.9559], ["Se", "8e", 0.0919, 0.8947, 0.7422], ["Se", "8e", 0.1961, 0.794, 0.2924]], "relaxed_in": "r²SCAN+rVV10", "starting_structure": "a measured one from the Crystallography Open Database"}, "values": {"band_gap_in_LAK_in_eV": 2.29, "excess_of_the_least_direct_gap_over_the_band_gap_in_LAK_in_eV": 0}, "notes_on_the_results": {"notes": ["Band gap in LAK, by VASP, on the structure that r²SCAN+rVV10 gave: 2.29 eV, direct, at Γ.", "Band gap in r²SCAN+rVV10 itself, by our DFT code in the ground state: 1.93 eV, direct, at Γ."]}, "run_times": {"this_calculation": ["VASP, LAK ground state and band-edge search (42 atoms, 8 k-points): 2.1 h on 16 vCPUs (AMD EPYC)."]}}